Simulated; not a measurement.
{"formula": "Ca2Pd3AgSn4", "space_group": "P-4m2", "property": "Bader charges", "method": {"name": "r²SCAN, with Bader's analysis of the density", "program": "our DFT code", "known_error": "In our tests on over 100 crystals, our DFT code's and VASP's mean charges of an element differed by 0.01 e in the median, and by about 0.3 e at most, in perchlorates, where our DFT code's match a calculation with all the electrons."}, "notes": ["Sites are numbered by element in the order of the structure's list, and are given only where an element's atoms differ by 0.05 e or more.", "A Bader charge is not an oxidation state: in a salt it's usually smaller, and in an alloy it also counts how the atoms share the space.", "Our own script averages the atoms' charges, and gives any maximum of the density on a bond between two like atoms of a non-metal or metalloid to those atoms.", "Electrons between the atoms, as in an electride, count as an atom's unless the density has a maximum there.", "The values leave out spin–orbit coupling."], "values": {"mean_charges_e": {"Ca": 1.45, "Pd": -0.95, "Ag": -0.47, "Sn": 0.11}, "charges_of_unlike_sites_e": {"Pd1": -0.77, "Pd2": -1.05, "Sn1": 0.22, "Sn2": 0.21, "Sn3": 0.0}, "mean_basin_volumes_Å3": {"Ca": 15.4, "Pd": 24.7, "Ag": 22.5, "Sn": 24.9}}, "structure": {"cell": {"a": 4.54, "c": 11.022}, "sites": [["Ca", "2g", 0, 0.5, 0.2457], ["Pd", "1a", 0, 0, 0], ["Pd", "2g", 0, 0.5, 0.6301], ["Ag", "1b", 0.5, 0.5, 0], ["Sn", "1c", 0.5, 0.5, 0.5], ["Sn", "1d", 0, 0, 0.5], ["Sn", "2g", 0, 0.5, 0.8662]], "relaxed_in": "r²SCAN", "starting_structure": "a calculated one from the Alexandria database"}, "ground_state": {"method": "r²SCAN", "program": "our DFT code", "energy_above_hull_meV_per_atom": 44, "magnetic_order": "none"}, "run_times": {"this_property": ["Our DFT code, r²SCAN single point with Bader charges (10 atoms, 384 k-points): 27 s on 4 vCPUs (AMD EPYC)."]}}